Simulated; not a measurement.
{"formula": "Rb3Hg2MnCl9", "space_group": "P-3m1", "property": "orbital make-up of the electronic states", "method": {"name": "r²SCAN+U+rVV10 (U = 1.7 eV on Mn), with Löwdin's projections of the states", "program": "our DFT code", "known_error": "In our tests on eleven compounds of Cr to Ni, VASP's U, which acts on other orbitals than our DFT code's, gave the d states 1 to 9 points more of the valence edge, in one made the lowest empty state another band's, and moved the d states' centre up by up to 0.4 eV and the anion's p down by up to 0.6 in the five where those were compared, while another choice of orbitals often changes a share by 10 to 60% of itself."}, "notes": ["Our DFT code projects the states on free atoms' orbitals, made orthogonal by Löwdin's method, and our own script averages over energy, so counts and shares are approximate.", "A shell's centre is the mean energy of the middle 80% of its filled states, over all its element's atoms, and its marks are the means around their 10% and 90% points. Its count includes its share of the bonds, so a formally empty shell has one too.", "Energies are from the valence-band top, and states are counted down to −12 eV, or −17 for Rb 4p, Hg 5d and Cl 3p. A shell may have gaps between its marks, so its centre is a mean and needn't be a level. Weight in a distant band can pull a mark far out, and the centre too.", "The U lowers the filled states of the shell that it acts on and raises the empty ones, so these figures depend on its size.", "The shares of the highest filled and the lowest empty state are means over any states that are degenerate with them. Those within 0.3 eV can differ, since a flatter band nearby can outweigh that state.", "These states are calculated without spin–orbit coupling, which would split Hg 5d and Rb 4p.", "The remaining notes are on the crystal's structure and ground state.", "A non-collinear magnetic order, of which none was calculated, may be lower.", "In our tests on five chlorides and bromides, the gap in r²SCAN with a U was up to 1.5 eV too narrow.", "r²SCAN+U+rVV10 can choose the wrong magnetic order, or give one to a crystal that really has none."], "caution": "Some of these results are doubtful; see the notes after them.", "structure": {"cell": {"a": 7.313, "c": 8.964}, "sites": [["Rb", "1a", 0, 0, 0], ["Rb", "2d", "1/3", "2/3", 0.3319], ["Hg", "2d", "1/3", "2/3", 0.8262], ["Mn", "1b", 0, 0, 0.5], ["Cl", "3e", 0.5, 0, 0], ["Cl", "6i", 0.1618, 0.8382, 0.6603]], "relaxed_in": "r²SCAN+U+rVV10 (U = 1.7 eV on Mn)", "starting_structure": "a calculated one from the Alexandria database"}, "values": {"filled_shells": {"Rb 4p": {"electrons_per_atom": 6.0, "centre_eV": -9.94, "lower_mark_eV": -10.0, "upper_mark_eV": -9.9}, "Hg 5d": {"electrons_per_atom": 10.0, "centre_eV": -6.23, "lower_mark_eV": -6.9, "upper_mark_eV": -4.2}, "Mn 3d": {"electrons_per_atom": 5.2, "centre_eV": -3.3, "lower_mark_eV": -4.5, "upper_mark_eV": -1.3}, "Cl 3p": {"electrons_per_atom": 5.7, "centre_eV": -2.47, "lower_mark_eV": -4.9, "upper_mark_eV": -1.5}}, "shares_within_0.3_eV_of_the_valence_band_top_percent": {"Cl 3p": 68, "Mn 3d": 20, "Hg 5d": 10, "the rest": 2}, "shares_within_0.3_eV_of_the_conduction_band_bottom_percent": {"Cl 3p": 13, "the rest": 87}, "shares_of_the_highest_filled_state_percent": {"Cl 3p": 69, "Mn 3d": 20, "Hg 5d": 10, "the rest": 1}, "shares_of_the_lowest_empty_state_percent": {"Cl 3p": 7, "the rest": 93}}, "ground_state": {"method": "r²SCAN+U+rVV10", "program": "our DFT code", "energy_above_hull_meV_per_atom": 31, "magnetic_order": "antiferromagnetic"}, "notes_on_the_results": {"notes": ["The highest energy at which Rb 4p holds most of the states is −9.88 eV, and the next band begins 2.85 eV above that.", "The rest of the states lies in shells that aren't named, such as most elements' outer s, or in no orbital, as between the atoms. At the conduction-band bottom it is so large that the named shells are a poor description. Most metals' empty p shells aren't projected on, so their neighbours' counts and shares take in part of that weight.", "The remaining notes are on the crystal's structure and ground state.", "The electrons with a U may settle in several states, and this is the lowest that a search found in this cell."]}, "run_times": {"this_property": ["Our DFT code, r²SCAN+U+rVV10 single point with density of states (30 atoms, 5×5×5 k-mesh, 9×9×9 k-mesh for the density of states, spin-polarised): 7.8 min on 16 vCPUs (Intel Xeon)."]}}